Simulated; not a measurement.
{"series": "the step X–Y + H₂ → X–H + H–Y (X and Y are the bond's own atoms), at the bonds of one interface in a stack of Al₂O₃ on Si(001), at interface 1, the upper (001) face of Si under Al₂O₃", "what_changes": "the bond", "about": "These values are gathered from the members' own records, and the series may have further members that aren't given here. A pair of members is compared in the methods that have both. The methods disagree on it if two put it in opposite orders, each by more than any stated margin, and it's otherwise too close to tell if one is within that margin. Signs are counted likewise. A percentage is null where the mean size is within the margin. Agreement between methods doesn't show that they're right.", "quantities": [{"quantity": "the barrier from the start, in eV", "methods_and_checks": ["Plane-wave PAW DFT, with waves that fade out about a cutoff of 510 eV and end at 561, the one k-point (¼, ¼, ¼) and 0.01 eV of Gaussian smearing. A learned potential proposed each route, and r²SCAN and HSE06 each relaxed its ends and its elastic band, unless a member's note says otherwise. The other hybrids are single points on HSE06's path, and the other functionals on r²SCAN's. Each member has its own lowest route, so the partner atoms can differ, as well as what the series changes. A route has a start and an end. Each is this route's own local minimum, with the reactants or the products side by side, and their lowest form can lie well under it. Against 10 measured activation energies of H₂'s reaction with dangling bonds and of the H's loss, with zero-point terms, HSE06 was 0.35 eV off on average (16% of their size). That missed our marks, but beat predicting no change between like cases. The others' mean misses were: HISS 0.36 eV (17%), r²SCAN 0.39 eV (18%). At the Si and Ge of a channel, its barriers counted from H₂ in the gas were on average 0.33 eV too low (21%), and its energies to free an H atom 0.48 eV too high (18%). Some of the measured barriers count from H₂ dissolved in the oxide, which could move that first error by 0.1 eV (6%) either way. Those are all in Si, SiGe, SiC or SiO₂, and no other material's, passivant's or step's energy was checked. On Al₂O₃ on Si(001): The disorder of so small a cell leaves a built-in field of about 0.7 V/nm in the film, in HSE06, which shifts its levels with depth."], "members": [{"member": "one of the stack's own Al–O bonds, at Al202–O112, 1.8 Å into the amorphous Al₂O₃ from interface 1, the upper (001) face of Si under Al₂O₃", "HSE06": 1.38, "HISS": 1.37, "r²SCAN": 1.42, "r²SCAN+rVV10": 1.45, "RPBE": 1.47}, {"member": "one of the stack's own Si–O bonds, at Si102–O107, 0.0 Å into the Si from interface 1, the upper (001) face of Si under Al₂O₃", "HSE06": 2.38, "HISS": 2.53, "r²SCAN": 2.37, "r²SCAN+rVV10": 2.38, "RPBE": 2.28}], "agreement": {"margin": 0.05, "all methods": {"on_each_member's_sign": {"agree": 2, "disagree": 0}, "on_each_pair's_order": {"agree": 1, "disagree": 0}}, "HISS against HSE06": {"on_each_member's_sign": {"agree": 2, "disagree": 0}, "on_each_pair's_order": {"agree": 1, "disagree": 0}, "mean_difference": 0.07, "mean_absolute_difference_as_percent_of_the_mean_size": 4.3, "mean_absolute_difference_in_changes_between_members_as_percent_of_their_mean_size": 16.0}, "r²SCAN against HSE06": {"on_each_member's_sign": {"agree": 2, "disagree": 0}, "on_each_pair's_order": {"agree": 1, "disagree": 0}, "mean_difference": 0.015, "mean_absolute_difference_as_percent_of_the_mean_size": 1.3, "mean_absolute_difference_in_changes_between_members_as_percent_of_their_mean_size": 5.0}, "r²SCAN+rVV10 against HSE06": {"on_each_member's_sign": {"agree": 2, "disagree": 0}, "on_each_pair's_order": {"agree": 1, "disagree": 0}, "mean_difference": 0.035, "mean_absolute_difference_as_percent_of_the_mean_size": 1.9, "mean_absolute_difference_in_changes_between_members_as_percent_of_their_mean_size": 7.0}, "RPBE against HSE06": {"on_each_member's_sign": {"agree": 2, "disagree": 0}, "on_each_pair's_order": {"agree": 1, "disagree": 0}, "mean_difference": -0.005, "mean_absolute_difference_as_percent_of_the_mean_size": 5.1, "mean_absolute_difference_in_changes_between_members_as_percent_of_their_mean_size": 19.0}}}, {"quantity": "the reverse barrier, in eV", "methods_and_checks": ["Plane-wave PAW DFT, with waves that fade out about a cutoff of 510 eV and end at 561, the one k-point (¼, ¼, ¼) and 0.01 eV of Gaussian smearing. A learned potential proposed each route, and r²SCAN and HSE06 each relaxed its ends and its elastic band, unless a member's note says otherwise. The other hybrids are single points on HSE06's path, and the other functionals on r²SCAN's. Each member has its own lowest route, so the partner atoms can differ, as well as what the series changes. A route has a start and an end. Each is this route's own local minimum, with the reactants or the products side by side, and their lowest form can lie well under it. Against 10 measured activation energies of H₂'s reaction with dangling bonds and of the H's loss, with zero-point terms, HSE06 was 0.35 eV off on average (16% of their size). That missed our marks, but beat predicting no change between like cases. The others' mean misses were: HISS 0.36 eV (17%), r²SCAN 0.39 eV (18%). At the Si and Ge of a channel, its barriers counted from H₂ in the gas were on average 0.33 eV too low (21%), and its energies to free an H atom 0.48 eV too high (18%). Some of the measured barriers count from H₂ dissolved in the oxide, which could move that first error by 0.1 eV (6%) either way. Those are all in Si, SiGe, SiC or SiO₂, and no other material's, passivant's or step's energy was checked. On Al₂O₃ on Si(001): The disorder of so small a cell leaves a built-in field of about 0.7 V/nm in the film, in HSE06, which shifts its levels with depth."], "members": [{"member": "one of the stack's own Al–O bonds, at Al202–O112, 1.8 Å into the amorphous Al₂O₃ from interface 1, the upper (001) face of Si under Al₂O₃", "HSE06": 0.56, "HISS": 0.57, "r²SCAN": 0.46, "r²SCAN+rVV10": 0.46, "RPBE": 0.5}, {"member": "one of the stack's own Si–O bonds, at Si102–O107, 0.0 Å into the Si from interface 1, the upper (001) face of Si under Al₂O₃", "HSE06": 0.63, "HISS": 0.72, "r²SCAN": 0.53, "r²SCAN+rVV10": 0.52, "RPBE": 0.42}], "agreement": {"margin": 0.05, "all methods": {"on_each_member's_sign": {"agree": 2, "disagree": 0}, "on_each_pair's_order": {"agree": 0, "disagree": 1}}, "HISS against HSE06": {"on_each_member's_sign": {"agree": 2, "disagree": 0}, "on_each_pair's_order": {"agree": 1, "disagree": 0}, "mean_difference": 0.05, "mean_absolute_difference_as_percent_of_the_mean_size": 8.4, "mean_absolute_difference_in_changes_between_members_as_percent_of_their_mean_size": 114.3}, "r²SCAN against HSE06": {"on_each_member's_sign": {"agree": 2, "disagree": 0}, "on_each_pair's_order": {"agree": 1, "disagree": 0}, "mean_difference": -0.1, "mean_absolute_difference_as_percent_of_the_mean_size": 16.8, "mean_absolute_difference_in_changes_between_members_as_percent_of_their_mean_size": 0.0}, "r²SCAN+rVV10 against HSE06": {"on_each_member's_sign": {"agree": 2, "disagree": 0}, "on_each_pair's_order": {"agree": 1, "disagree": 0}, "mean_difference": -0.105, "mean_absolute_difference_as_percent_of_the_mean_size": 17.6, "mean_absolute_difference_in_changes_between_members_as_percent_of_their_mean_size": 14.3}, "RPBE against HSE06": {"on_each_member's_sign": {"agree": 2, "disagree": 0}, "on_each_pair's_order": {"agree": 0, "disagree": 1}, "mean_difference": -0.135, "mean_absolute_difference_as_percent_of_the_mean_size": 22.7, "mean_absolute_difference_in_changes_between_members_as_percent_of_their_mean_size": 214.3}}}, {"quantity": "the reaction energy, in eV", "methods_and_checks": ["Plane-wave PAW DFT, with waves that fade out about a cutoff of 510 eV and end at 561, the one k-point (¼, ¼, ¼) and 0.01 eV of Gaussian smearing. A learned potential proposed each route, and r²SCAN and HSE06 each relaxed its ends and its elastic band, unless a member's note says otherwise. The other hybrids are single points on HSE06's path, and the other functionals on r²SCAN's. Each member has its own lowest route, so the partner atoms can differ, as well as what the series changes. A route has a start and an end. Each is this route's own local minimum, with the reactants or the products side by side, and their lowest form can lie well under it. Against 10 measured activation energies of H₂'s reaction with dangling bonds and of the H's loss, with zero-point terms, HSE06 was 0.35 eV off on average (16% of their size). That missed our marks, but beat predicting no change between like cases. The others' mean misses were: HISS 0.36 eV (17%), r²SCAN 0.39 eV (18%). At the Si and Ge of a channel, its barriers counted from H₂ in the gas were on average 0.33 eV too low (21%), and its energies to free an H atom 0.48 eV too high (18%). Some of the measured barriers count from H₂ dissolved in the oxide, which could move that first error by 0.1 eV (6%) either way. Those are all in Si, SiGe, SiC or SiO₂, and no other material's, passivant's or step's energy was checked. On Al₂O₃ on Si(001): The disorder of so small a cell leaves a built-in field of about 0.7 V/nm in the film, in HSE06, which shifts its levels with depth."], "members": [{"member": "one of the stack's own Al–O bonds, at Al202–O112, 1.8 Å into the amorphous Al₂O₃ from interface 1, the upper (001) face of Si under Al₂O₃", "HSE06": 0.81, "HISS": 0.81, "r²SCAN": 0.95, "r²SCAN+rVV10": 0.99, "RPBE": 0.97}, {"member": "one of the stack's own Si–O bonds, at Si102–O107, 0.0 Å into the Si from interface 1, the upper (001) face of Si under Al₂O₃", "HSE06": 1.75, "HISS": 1.81, "r²SCAN": 1.85, "r²SCAN+rVV10": 1.85, "RPBE": 1.86}], "agreement": {"margin": 0.05, "all methods": {"on_each_member's_sign": {"agree": 2, "disagree": 0}, "on_each_pair's_order": {"agree": 1, "disagree": 0}}, "HISS against HSE06": {"on_each_member's_sign": {"agree": 2, "disagree": 0}, "on_each_pair's_order": {"agree": 1, "disagree": 0}, "mean_difference": 0.03, "mean_absolute_difference_as_percent_of_the_mean_size": 2.3, "mean_absolute_difference_in_changes_between_members_as_percent_of_their_mean_size": 6.4}, "r²SCAN against HSE06": {"on_each_member's_sign": {"agree": 2, "disagree": 0}, "on_each_pair's_order": {"agree": 1, "disagree": 0}, "mean_difference": 0.12, "mean_absolute_difference_as_percent_of_the_mean_size": 9.4, "mean_absolute_difference_in_changes_between_members_as_percent_of_their_mean_size": 4.3}, "r²SCAN+rVV10 against HSE06": {"on_each_member's_sign": {"agree": 2, "disagree": 0}, "on_each_pair's_order": {"agree": 1, "disagree": 0}, "mean_difference": 0.14, "mean_absolute_difference_as_percent_of_the_mean_size": 10.9, "mean_absolute_difference_in_changes_between_members_as_percent_of_their_mean_size": 8.5}, "RPBE against HSE06": {"on_each_member's_sign": {"agree": 2, "disagree": 0}, "on_each_pair's_order": {"agree": 1, "disagree": 0}, "mean_difference": 0.135, "mean_absolute_difference_as_percent_of_the_mean_size": 10.5, "mean_absolute_difference_in_changes_between_members_as_percent_of_their_mean_size": 5.3}}}, {"quantity": "the top's height over the separated reactants, with the site neutral, any molecule in the gas and any carrier at the band edge of Si, in eV", "methods_and_checks": ["Plane-wave PAW DFT, with waves that fade out about a cutoff of 510 eV and end at 561, the one k-point (¼, ¼, ¼) and 0.01 eV of Gaussian smearing. A learned potential proposed each route, and r²SCAN and HSE06 each relaxed its ends and its elastic band, unless a member's note says otherwise. The other hybrids are single points on HSE06's path, and the other functionals on r²SCAN's. Each member has its own lowest route, so the partner atoms can differ, as well as what the series changes. A route has a start and an end. Each is this route's own local minimum, with the reactants or the products side by side, and their lowest form can lie well under it. Against 10 measured activation energies of H₂'s reaction with dangling bonds and of the H's loss, with zero-point terms, HSE06 was 0.35 eV off on average (16% of their size). That missed our marks, but beat predicting no change between like cases. The others' mean misses were: HISS 0.36 eV (17%), r²SCAN 0.39 eV (18%). At the Si and Ge of a channel, its barriers counted from H₂ in the gas were on average 0.33 eV too low (21%), and its energies to free an H atom 0.48 eV too high (18%). Some of the measured barriers count from H₂ dissolved in the oxide, which could move that first error by 0.1 eV (6%) either way. Those are all in Si, SiGe, SiC or SiO₂, and no other material's, passivant's or step's energy was checked. On Al₂O₃ on Si(001): The disorder of so small a cell leaves a built-in field of about 0.7 V/nm in the film, in HSE06, which shifts its levels with depth."], "members": [{"member": "one of the stack's own Al–O bonds, at Al202–O112, 1.8 Å into the amorphous Al₂O₃ from interface 1, the upper (001) face of Si under Al₂O₃", "HSE06": 1.58, "HISS": 1.53, "r²SCAN": 1.54, "r²SCAN+rVV10": 1.46, "RPBE": 1.96}, {"member": "one of the stack's own Si–O bonds, at Si102–O107, 0.0 Å into the Si from interface 1, the upper (001) face of Si under Al₂O₃", "HSE06": 2.58, "HISS": 2.69, "r²SCAN": 2.5, "r²SCAN+rVV10": 2.4, "RPBE": 2.76}], "agreement": {"margin": 0.05, "all methods": {"on_each_member's_sign": {"agree": 2, "disagree": 0}, "on_each_pair's_order": {"agree": 1, "disagree": 0}}, "HISS against HSE06": {"on_each_member's_sign": {"agree": 2, "disagree": 0}, "on_each_pair's_order": {"agree": 1, "disagree": 0}, "mean_difference": 0.03, "mean_absolute_difference_as_percent_of_the_mean_size": 3.8, "mean_absolute_difference_in_changes_between_members_as_percent_of_their_mean_size": 16.0}, "r²SCAN against HSE06": {"on_each_member's_sign": {"agree": 2, "disagree": 0}, "on_each_pair's_order": {"agree": 1, "disagree": 0}, "mean_difference": -0.06, "mean_absolute_difference_as_percent_of_the_mean_size": 2.9, "mean_absolute_difference_in_changes_between_members_as_percent_of_their_mean_size": 4.0}, "r²SCAN+rVV10 against HSE06": {"on_each_member's_sign": {"agree": 2, "disagree": 0}, "on_each_pair's_order": {"agree": 1, "disagree": 0}, "mean_difference": -0.15, "mean_absolute_difference_as_percent_of_the_mean_size": 7.2, "mean_absolute_difference_in_changes_between_members_as_percent_of_their_mean_size": 6.0}, "RPBE against HSE06": {"on_each_member's_sign": {"agree": 2, "disagree": 0}, "on_each_pair's_order": {"agree": 1, "disagree": 0}, "mean_difference": 0.28, "mean_absolute_difference_as_percent_of_the_mean_size": 13.5, "mean_absolute_difference_in_changes_between_members_as_percent_of_their_mean_size": 20.0}}}]}